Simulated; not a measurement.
{"formula": "La3Pd2B2N3", "space_group": "I4/mmm", "property": "plasma frequency and Fermi velocity", "method": {"name": "r²SCAN", "program": "The DFT code and BoltzTraP2 26.3.1", "known_error": "In our tests on 28 metals, its plasma frequencies missed the measured ones by 13% in the median and were mostly too high, most of all in the magnets Fe and FeSn, at 1.7 and 2.6 times the measured."}, "notes": ["BoltzTraP2 interpolated the bands from 975 irreducible k-points. The sums over the Fermi surface are at 300 K, without spin–orbit coupling. The plasma frequency is Drude's, unscreened. All electrons are taken to have one mean free path λ, which isn't calculated. Correlations that make electrons heavier are left out."], "values": {"plasma_frequency_eV": 4.04, "rms_fermi_velocity_1e5_m_per_s": 5.02, "resistivity_times_mean_free_path_1e-16_ohm_m2": 16.1, "lowest_plasma_frequency_eV": 3.12, "highest_plasma_frequency_eV": 4.42, "resistivity_times_mean_free_path_along_best_axis_1e-16_ohm_m2": 12.9, "resistivity_times_mean_free_path_along_worst_axis_1e-16_ohm_m2": 31.1}, "structure": {"cell": {"a": 3.82, "c": 20.964}, "sites": [["La", "2a", 0, 0, 0], ["La", "4e", 0, 0, 0.3775], ["Pd", "4d", 0, 0.5, 0.25], ["B", "4e", 0, 0, 0.1883], ["N", "2b", 0, 0, 0.5], ["N", "4e", 0, 0, 0.1211]], "relaxed_in": "r²SCAN", "starting_structure": "a calculated one from the Alexandria database"}, "ground_state": {"method": "r²SCAN", "program": "dft", "energy_above_hull_meV_per_atom": 71, "magnetic_order": "none"}, "notes_on_the_results": {"notes": ["The plasma frequency is 4.42 eV in the ab plane and 3.12 along c, with a root mean square of 4.04. On their own k-mesh, these sums have 0.38 states per eV and atom at the Fermi level.", "The resistivity times λ is 12.9 × 10⁻¹⁶ Ω m² in the ab plane and 31.1 along c, with a harmonic mean of 16.1."]}, "run_times": {"this_property": ["r²SCAN single point with band energies (10 atoms, 288 k-points, bands at 65 k-points): 16 s on 4 vCPUs (AMD EPYC).", "r²SCAN single point with band energies, 6 runs (10 atoms, 288 k-points): from 9 s (bands at 157 k-points) to 24 s (bands at 975 k-points) on 16 vCPUs (AMD EPYC), summing to 95 s.", "BoltzTraP2, band interpolation and Boltzmann transport, 4 runs (10 atoms, 5 bands): from 6 s (65 irreducible k-points) to 10 s (975 irreducible k-points) on 4 vCPUs (AMD EPYC), summing to 28 s.", "Together these used 28 vCPU-minutes."]}}